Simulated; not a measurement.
{"series": "Core levels of the products of the adsorption of HNEtMe on hydroxylated SiO₂", "what_changes": "its form and face", "about": "These values are gathered from the members' own records, and the series may have further members that aren't given here. A pair of members is compared in the methods that have both. The methods disagree on it if two put it in opposite orders, each by more than any stated margin, and it's otherwise too close to tell if one is within that margin. Signs are counted likewise. A percentage is null where the mean size is within the margin. Agreement between methods doesn't show that they're right.", "quantities": [{"quantity": "N 1s binding energy from the clean face's vacuum level, in eV", "methods_and_checks": ["Plane-wave PAW DFT in VASP 6.6.1, as the difference of total energies with and without a core hole, corrected on a surface for the hole's periodic images. Each functional takes the same structure, which r²SCAN+rVV10 in our DFT code relaxed, mostly from a learned potential's proposal. Each element's binding energies are tied to one measured line, so the functionals' agreement on their size shows little, and it's their changes between members that test them. The runs have a frozen core, and on our test molecules r²SCAN's 2p shifts of Al, Si, P and S were on average 6 to 7% larger than all-electron PySCF's, by up to 0.6 eV, and some metals' were off by as large a share or more. A small shift whose initial- and final-state parts nearly cancel can be off by a larger one. A member with unlike atoms of an element gives the sort that its note names. Unless the quantity names an element, that atom can be of another element from one member to the next, as the one that binds comes first. Outside metals each face has its own zero, its vacuum level, so a change of binding energy between faces includes that of their potentials, and spectra wouldn't show it as it stands. Members can differ in their site and coverage, and their own records have the known errors."], "members": [{"member": "α-quartz SiO₂(0001) with 9.7 geminal silanols per nm²", "note": "1s of N in C3H10N (which has no bond to the surface), bonded to 2 H and 2 C; its sort is unchecked against measurements", "r²SCAN": 406.67, "HSE06": 406.77, "PBEsol": 406.69}, {"member": "α-cristobalite SiO₂(101) with 4.9 single silanols per nm²", "note": "1s of N in C3H10N (which has no bond to the surface), bonded to 2 H and 2 C; its sort is unchecked against measurements", "r²SCAN": 406.84, "HSE06": 406.94, "PBEsol": 406.84}, {"member": "amorphous SiO₂ with 4.1 OH per nm²", "note": "1s of N in C3H10N (which has no bond to the surface), bonded to 2 H and 2 C; its sort is unchecked against measurements", "r²SCAN": 406.78, "HSE06": 406.89, "PBEsol": 406.8}], "agreement": {"margin": 0.1, "all methods": {"on_each_member's_sign": {"agree": 3, "disagree": 0}, "on_each_pair's_order": {"agree": 2, "disagree": 0, "too_close_to_tell": 1}}, "HSE06 against r²SCAN": {"on_each_member's_sign": {"agree": 3, "disagree": 0}, "on_each_pair's_order": {"agree": 2, "disagree": 0, "too_close_to_tell": 1}, "mean_difference": 0.103, "mean_absolute_difference_as_percent_of_the_mean_size": 0.0, "mean_absolute_difference_in_changes_between_members_as_percent_of_their_mean_size": 5.9}, "PBEsol against r²SCAN": {"on_each_member's_sign": {"agree": 3, "disagree": 0}, "on_each_pair's_order": {"agree": 2, "disagree": 0, "too_close_to_tell": 1}, "mean_difference": 0.0133, "mean_absolute_difference_as_percent_of_the_mean_size": 0.0, "mean_absolute_difference_in_changes_between_members_as_percent_of_their_mean_size": 11.8}}}, {"quantity": "shift from free HNEtMe's N bonded to H and 2 C, in eV", "methods_and_checks": ["Plane-wave PAW DFT in VASP 6.6.1, as the difference of total energies with and without a core hole, corrected on a surface for the hole's periodic images. Each functional takes the same structure, which r²SCAN+rVV10 in our DFT code relaxed, mostly from a learned potential's proposal. Each element's binding energies are tied to one measured line, so the functionals' agreement on their size shows little, and it's their changes between members that test them. The runs have a frozen core, and on our test molecules r²SCAN's 2p shifts of Al, Si, P and S were on average 6 to 7% larger than all-electron PySCF's, by up to 0.6 eV, and some metals' were off by as large a share or more. A small shift whose initial- and final-state parts nearly cancel can be off by a larger one. A member with unlike atoms of an element gives the sort that its note names. Unless the quantity names an element, that atom can be of another element from one member to the next, as the one that binds comes first. Outside metals each face has its own zero, its vacuum level, so a change of binding energy between faces includes that of their potentials, and spectra wouldn't show it as it stands. Members can differ in their site and coverage, and their own records have the known errors."], "members": [{"member": "α-quartz SiO₂(0001) with 9.7 geminal silanols per nm²", "note": "1s of N in C3H10N (which has no bond to the surface), bonded to 2 H and 2 C; counted from free HNEtMe's N bonded to H and 2 C; its sort is unchecked against measurements", "r²SCAN": 2.03, "HSE06": 2.11, "PBEsol": 1.94}, {"member": "α-cristobalite SiO₂(101) with 4.9 single silanols per nm²", "note": "1s of N in C3H10N (which has no bond to the surface), bonded to 2 H and 2 C; counted from free HNEtMe's N bonded to H and 2 C; its sort is unchecked against measurements", "r²SCAN": 2.2, "HSE06": 2.29, "PBEsol": 2.1}, {"member": "amorphous SiO₂ with 4.1 OH per nm²", "note": "1s of N in C3H10N (which has no bond to the surface), bonded to 2 H and 2 C; counted from free HNEtMe's N bonded to H and 2 C; its sort is unchecked against measurements", "r²SCAN": 2.14, "HSE06": 2.24, "PBEsol": 2.06}], "agreement": {"margin": 0.1, "all methods": {"on_each_member's_sign": {"agree": 3, "disagree": 0}, "on_each_pair's_order": {"agree": 2, "disagree": 0, "too_close_to_tell": 1}}, "HSE06 against r²SCAN": {"on_each_member's_sign": {"agree": 3, "disagree": 0}, "on_each_pair's_order": {"agree": 2, "disagree": 0, "too_close_to_tell": 1}, "mean_difference": 0.09, "mean_absolute_difference_as_percent_of_the_mean_size": 4.2, "mean_absolute_difference_in_changes_between_members_as_percent_of_their_mean_size": 11.8}, "PBEsol against r²SCAN": {"on_each_member's_sign": {"agree": 3, "disagree": 0}, "on_each_pair's_order": {"agree": 2, "disagree": 0, "too_close_to_tell": 1}, "mean_difference": -0.09, "mean_absolute_difference_as_percent_of_the_mean_size": 4.2, "mean_absolute_difference_in_changes_between_members_as_percent_of_their_mean_size": 11.8}}}, {"quantity": "C 1s binding energy from the clean face's vacuum level, in eV", "methods_and_checks": ["Plane-wave PAW DFT in VASP 6.6.1, as the difference of total energies with and without a core hole, corrected on a surface for the hole's periodic images. Each functional takes the same structure, which r²SCAN+rVV10 in our DFT code relaxed, mostly from a learned potential's proposal. Each element's binding energies are tied to one measured line, so the functionals' agreement on their size shows little, and it's their changes between members that test them. The runs have a frozen core, and on our test molecules r²SCAN's 2p shifts of Al, Si, P and S were on average 6 to 7% larger than all-electron PySCF's, by up to 0.6 eV, and some metals' were off by as large a share or more. A small shift whose initial- and final-state parts nearly cancel can be off by a larger one. A member with unlike atoms of an element gives the sort that its note names. Unless the quantity names an element, that atom can be of another element from one member to the next, as the one that binds comes first. Outside metals each face has its own zero, its vacuum level, so a change of binding energy between faces includes that of their potentials, and spectra wouldn't show it as it stands. Members can differ in their site and coverage, and their own records have the known errors."], "members": [{"member": "α-quartz SiO₂(0001) with 9.7 geminal silanols per nm²", "note": "1s of C in C3H10N (which has no bond to the surface), bonded to 3 H and N; its sort is unchecked against measurements", "r²SCAN": 292.37, "HSE06": 292.42, "PBEsol": 292.28}, {"member": "α-cristobalite SiO₂(101) with 4.9 single silanols per nm²", "note": "1s of C in C3H10N (which has no bond to the surface), bonded to 2 H, N and C; its sort is unchecked against measurements", "r²SCAN": 292.11, "HSE06": 292.17, "PBEsol": 292.07}, {"member": "amorphous SiO₂ with 4.1 OH per nm²", "note": "1s of C in C3H10N (which has no bond to the surface), bonded to 2 H, N and C; its sort is unchecked against measurements", "r²SCAN": 292.08, "HSE06": 292.15, "PBEsol": 292.05}]}, {"quantity": "shift from free HNEtMe's C bonded to 3 H and N, in eV", "methods_and_checks": ["Plane-wave PAW DFT in VASP 6.6.1, as the difference of total energies with and without a core hole, corrected on a surface for the hole's periodic images. Each functional takes the same structure, which r²SCAN+rVV10 in our DFT code relaxed, mostly from a learned potential's proposal. Each element's binding energies are tied to one measured line, so the functionals' agreement on their size shows little, and it's their changes between members that test them. The runs have a frozen core, and on our test molecules r²SCAN's 2p shifts of Al, Si, P and S were on average 6 to 7% larger than all-electron PySCF's, by up to 0.6 eV, and some metals' were off by as large a share or more. A small shift whose initial- and final-state parts nearly cancel can be off by a larger one. A member with unlike atoms of an element gives the sort that its note names. Unless the quantity names an element, that atom can be of another element from one member to the next, as the one that binds comes first. Outside metals each face has its own zero, its vacuum level, so a change of binding energy between faces includes that of their potentials, and spectra wouldn't show it as it stands. Members can differ in their site and coverage, and their own records have the known errors."], "members": [{"member": "α-quartz SiO₂(0001) with 9.7 geminal silanols per nm²", "note": "1s of C in C3H10N (which has no bond to the surface), bonded to 3 H and N; counted from free HNEtMe's C bonded to 3 H and N; its sort is unchecked against measurements", "r²SCAN": 1.06, "HSE06": 1.09, "PBEsol": 0.97}, {"member": "α-cristobalite SiO₂(101) with 4.9 single silanols per nm²", "note": "1s of C in C3H10N (which has no bond to the surface), bonded to 3 H and N; counted from free HNEtMe's C bonded to 3 H and N; its sort is unchecked against measurements", "r²SCAN": 1.14, "HSE06": 1.17, "PBEsol": 1.06}, {"member": "amorphous SiO₂ with 4.1 OH per nm²", "note": "1s of C in C3H10N (which has no bond to the surface), bonded to 3 H and N; counted from free HNEtMe's C bonded to 3 H and N; its sort is unchecked against measurements", "r²SCAN": 1.08, "HSE06": 1.11, "PBEsol": 1.01}], "agreement": {"margin": 0.1, "all methods": {"on_each_member's_sign": {"agree": 3, "disagree": 0}, "on_each_pair's_order": {"agree": 0, "disagree": 0, "too_close_to_tell": 3}}, "HSE06 against r²SCAN": {"on_each_member's_sign": {"agree": 3, "disagree": 0}, "on_each_pair's_order": {"agree": 0, "disagree": 0, "too_close_to_tell": 3}, "mean_difference": 0.03, "mean_absolute_difference_as_percent_of_the_mean_size": 2.7, "mean_absolute_difference_in_changes_between_members_as_percent_of_their_mean_size": null}, "PBEsol against r²SCAN": {"on_each_member's_sign": {"agree": 3, "disagree": 0}, "on_each_pair's_order": {"agree": 0, "disagree": 0, "too_close_to_tell": 3}, "mean_difference": -0.08, "mean_absolute_difference_as_percent_of_the_mean_size": 7.3, "mean_absolute_difference_in_changes_between_members_as_percent_of_their_mean_size": null}}}, {"quantity": "shift from free HNEtMe's C bonded to 2 H, N and C, in eV", "methods_and_checks": ["Plane-wave PAW DFT in VASP 6.6.1, as the difference of total energies with and without a core hole, corrected on a surface for the hole's periodic images. Each functional takes the same structure, which r²SCAN+rVV10 in our DFT code relaxed, mostly from a learned potential's proposal. Each element's binding energies are tied to one measured line, so the functionals' agreement on their size shows little, and it's their changes between members that test them. The runs have a frozen core, and on our test molecules r²SCAN's 2p shifts of Al, Si, P and S were on average 6 to 7% larger than all-electron PySCF's, by up to 0.6 eV, and some metals' were off by as large a share or more. A small shift whose initial- and final-state parts nearly cancel can be off by a larger one. A member with unlike atoms of an element gives the sort that its note names. Unless the quantity names an element, that atom can be of another element from one member to the next, as the one that binds comes first. Outside metals each face has its own zero, its vacuum level, so a change of binding energy between faces includes that of their potentials, and spectra wouldn't show it as it stands. Members can differ in their site and coverage, and their own records have the known errors."], "members": [{"member": "α-quartz SiO₂(0001) with 9.7 geminal silanols per nm²", "note": "1s of C in C3H10N (which has no bond to the surface), bonded to 2 H, N and C; counted from free HNEtMe's C bonded to 2 H, N and C; its sort is unchecked against measurements", "r²SCAN": 1.19, "HSE06": 1.23, "PBEsol": 1.11}, {"member": "α-cristobalite SiO₂(101) with 4.9 single silanols per nm²", "note": "1s of C in C3H10N (which has no bond to the surface), bonded to 2 H, N and C; counted from free HNEtMe's C bonded to 2 H, N and C; its sort is unchecked against measurements", "r²SCAN": 0.79, "HSE06": 0.82, "PBEsol": 0.71}, {"member": "amorphous SiO₂ with 4.1 OH per nm²", "note": "1s of C in C3H10N (which has no bond to the surface), bonded to 2 H, N and C; counted from free HNEtMe's C bonded to 2 H, N and C; its sort is unchecked against measurements", "r²SCAN": 0.76, "HSE06": 0.8, "PBEsol": 0.68}], "agreement": {"margin": 0.1, "all methods": {"on_each_member's_sign": {"agree": 3, "disagree": 0}, "on_each_pair's_order": {"agree": 2, "disagree": 0, "too_close_to_tell": 1}}, "HSE06 against r²SCAN": {"on_each_member's_sign": {"agree": 3, "disagree": 0}, "on_each_pair's_order": {"agree": 2, "disagree": 0, "too_close_to_tell": 1}, "mean_difference": 0.0367, "mean_absolute_difference_as_percent_of_the_mean_size": 4.0, "mean_absolute_difference_in_changes_between_members_as_percent_of_their_mean_size": 2.3}, "PBEsol against r²SCAN": {"on_each_member's_sign": {"agree": 3, "disagree": 0}, "on_each_pair's_order": {"agree": 2, "disagree": 0, "too_close_to_tell": 1}, "mean_difference": -0.08, "mean_absolute_difference_as_percent_of_the_mean_size": 8.8, "mean_absolute_difference_in_changes_between_members_as_percent_of_their_mean_size": 0.0}}}, {"quantity": "shift from free HNEtMe's C bonded to 3 H and C, in eV", "methods_and_checks": ["Plane-wave PAW DFT in VASP 6.6.1, as the difference of total energies with and without a core hole, corrected on a surface for the hole's periodic images. Each functional takes the same structure, which r²SCAN+rVV10 in our DFT code relaxed, mostly from a learned potential's proposal. Each element's binding energies are tied to one measured line, so the functionals' agreement on their size shows little, and it's their changes between members that test them. The runs have a frozen core, and on our test molecules r²SCAN's 2p shifts of Al, Si, P and S were on average 6 to 7% larger than all-electron PySCF's, by up to 0.6 eV, and some metals' were off by as large a share or more. A small shift whose initial- and final-state parts nearly cancel can be off by a larger one. A member with unlike atoms of an element gives the sort that its note names. Unless the quantity names an element, that atom can be of another element from one member to the next, as the one that binds comes first. Outside metals each face has its own zero, its vacuum level, so a change of binding energy between faces includes that of their potentials, and spectra wouldn't show it as it stands. Members can differ in their site and coverage, and their own records have the known errors."], "members": [{"member": "α-quartz SiO₂(0001) with 9.7 geminal silanols per nm²", "note": "1s of C in C3H10N (which has no bond to the surface), bonded to 3 H and C; counted from free HNEtMe's C bonded to 3 H and C; its sort is unchecked against measurements", "r²SCAN": 0.52, "HSE06": 0.54, "PBEsol": 0.44}, {"member": "α-cristobalite SiO₂(101) with 4.9 single silanols per nm²", "note": "1s of C in C3H10N (which has no bond to the surface), bonded to 3 H and C; counted from free HNEtMe's C bonded to 3 H and C; its sort is unchecked against measurements", "r²SCAN": 0.42, "HSE06": 0.43, "PBEsol": 0.35}, {"member": "amorphous SiO₂ with 4.1 OH per nm²", "note": "1s of C in C3H10N (which has no bond to the surface), bonded to 3 H and C; counted from free HNEtMe's C bonded to 3 H and C; its sort is unchecked against measurements", "r²SCAN": 0.32, "HSE06": 0.33, "PBEsol": 0.24}], "agreement": {"margin": 0.1, "all methods": {"on_each_member's_sign": {"agree": 3, "disagree": 0}, "on_each_pair's_order": {"agree": 1, "disagree": 0, "too_close_to_tell": 2}}, "HSE06 against r²SCAN": {"on_each_member's_sign": {"agree": 3, "disagree": 0}, "on_each_pair's_order": {"agree": 1, "disagree": 0, "too_close_to_tell": 2}, "mean_difference": 0.0133, "mean_absolute_difference_as_percent_of_the_mean_size": 3.2, "mean_absolute_difference_in_changes_between_members_as_percent_of_their_mean_size": 5.0}, "PBEsol against r²SCAN": {"on_each_member's_sign": {"agree": 3, "disagree": 0}, "on_each_pair's_order": {"agree": 1, "disagree": 0, "too_close_to_tell": 2}, "mean_difference": -0.0767, "mean_absolute_difference_as_percent_of_the_mean_size": 18.3, "mean_absolute_difference_in_changes_between_members_as_percent_of_their_mean_size": 5.0}}}, {"quantity": "shift from the substrate's own line, of a surface atom that the species has changed, in eV", "methods_and_checks": ["Plane-wave PAW DFT in VASP 6.6.1, as the difference of total energies with and without a core hole, corrected on a surface for the hole's periodic images. Each functional takes the same structure, which r²SCAN+rVV10 in our DFT code relaxed, mostly from a learned potential's proposal. Each element's binding energies are tied to one measured line, so the functionals' agreement on their size shows little, and it's their changes between members that test them. The runs have a frozen core, and on our test molecules r²SCAN's 2p shifts of Al, Si, P and S were on average 6 to 7% larger than all-electron PySCF's, by up to 0.6 eV, and some metals' were off by as large a share or more. A small shift whose initial- and final-state parts nearly cancel can be off by a larger one. A member with unlike atoms of an element gives the sort that its note names. Unless the quantity names an element, that atom can be of another element from one member to the next, as the one that binds comes first. Outside metals each face has its own zero, its vacuum level, so a change of binding energy between faces includes that of their potentials, and spectra wouldn't show it as it stands. Members can differ in their site and coverage, and their own records have the known errors."], "members": [{"member": "α-quartz SiO₂(0001) with 9.7 geminal silanols per nm²", "note": "1s of surface O bonded to Si; its sort is unchecked against measurements", "r²SCAN": -1.92, "HSE06": -1.96, "PBEsol": -1.79}, {"member": "α-cristobalite SiO₂(101) with 4.9 single silanols per nm²", "note": "1s of surface O bonded to Si; its sort is unchecked against measurements", "r²SCAN": -2.16, "HSE06": -2.21, "PBEsol": -2.01}, {"member": "amorphous SiO₂ with 4.1 OH per nm²", "note": "1s of surface O bonded to Si; its sort is unchecked against measurements", "r²SCAN": -2.26, "HSE06": -2.29, "PBEsol": -2.11}], "agreement": {"margin": 0.1, "all methods": {"on_each_member's_sign": {"agree": 3, "disagree": 0}, "on_each_pair's_order": {"agree": 2, "disagree": 0, "too_close_to_tell": 1}}, "HSE06 against r²SCAN": {"on_each_member's_sign": {"agree": 3, "disagree": 0}, "on_each_pair's_order": {"agree": 2, "disagree": 0, "too_close_to_tell": 1}, "mean_difference": -0.04, "mean_absolute_difference_as_percent_of_the_mean_size": 1.9, "mean_absolute_difference_in_changes_between_members_as_percent_of_their_mean_size": 5.9}, "PBEsol against r²SCAN": {"on_each_member's_sign": {"agree": 3, "disagree": 0}, "on_each_pair's_order": {"agree": 2, "disagree": 0, "too_close_to_tell": 1}, "mean_difference": 0.143, "mean_absolute_difference_as_percent_of_the_mean_size": 6.8, "mean_absolute_difference_in_changes_between_members_as_percent_of_their_mean_size": 5.9}}}]}